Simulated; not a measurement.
{"formula": "NiCoSe6", "space_group": "P-1", "property": "magnetic ground state among collinear orders", "method": {"name": "r²SCAN", "program": "dft", "known_error": "On metals of V to Ni other than oxides and halides in our tests, it told rightly whether a magnet has a net moment or is an antiferromagnet in 82 of 96, made strong magnets' net moments 14% too large on average, and gave moments to 13 of 22 that have no magnetic order. Its competing phases and elements may have used any of our builds. Put on one zero, their energies agreed within 0.13 meV per atom in nine of ten, but about one magnetic run in fifty ended in another state."}, "notes": ["The moments are spins alone, and a site's is that within a sphere whose radius is about 0.4 of its atom's shortest bond.", "A label such as Se2 counts that element's sites, in the structure's order.", "Plain r²SCAN's moments in the antiferromagnetic metals that we tested were about right where the measured ones are large, but 1 to 2 μB too high where those are about 2 μB or less. Plain r²SCAN also gives moments, small or large, to many metals that have no magnetic order."], "caution": "Some of these results are doubtful; see the notes after them.", "structure": {"cell": {"a": 5.748, "b": 5.83, "c": 6.115, "alpha": 63.43, "beta": 61.68, "gamma": 86.42}, "sites": [["Ni", "1a", 0, 0, 0], ["Co", "1e", 0.5, 0.5, 0], ["Se", "2i", 0.1952, 0.6854, 0.8523], ["Se", "2i", 0.2018, 0.4159, 0.4847], ["Se", "2i", 0.3147, 0.0771, 0.127]], "relaxed_in": "r²SCAN", "starting_structure": "a calculated one from the Alexandria database"}, "values": {"magnetic_order": "antiferromagnetic", "kind_of_order_is_decided_in_this_method": true, "net_moment_μB_per_formula_unit": 0.0, "site_moments_μB": {"Ni": [0.73, -0.73], "Co": [0.09, -0.09], "Se2": [0.06, -0.06]}, "list_of_orders": [{"order": "the ground state's order (spins opposed in none of the Ni–Ni pairs at 5.75 Å, none at 5.84 Å, all at 6.10 Å and all at 6.26 Å)", "energy_meV_per_magnetic_atom": -15.5}, {"order": "spins opposed in all of the Ni–Ni pairs at 5.75 Å, all at 5.84 Å, half at 6.10 Å and all at 6.26 Å", "energy_meV_per_magnetic_atom": -3.4}, {"order": "parallel spins", "energy_meV_per_magnetic_atom": 0}, {"order": "spins opposed in all of the Ni–Ni pairs at 5.75 Å, none at 5.84 Å, half at 6.10 Å and all at 6.26 Å", "energy_meV_per_magnetic_atom": 0.5}]}, "ground_state": {"method": "r²SCAN", "program": "dft", "energy_above_hull_meV_per_atom": 104}, "notes_on_the_results": {"notes": ["By their coarse meshes of k-points, the list's energies can be several meV off.", "Spins are parallel out to 5.83 Å, and opposed in all of the Ni–Ni pairs at 6.09 Å and in all at 6.12 Å. The spins form alternating (001) layers, 4.7 Å apart.", "This is the lowest state found from 14 collinear starts. The list's distances and energies, per Ni, are from rougher runs with fewer k-points, on the structure relaxed from parallel spins. With the two compared states relaxed and with the full k-points, this state lies 16.7 meV per Ni below parallel spins. The list leaves out further states, from +1.8 up.", "The ground state's bands, in r²SCAN, touch or overlap only slightly, and that functional can close a real gap."]}}